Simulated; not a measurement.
{"formula": "Li2LaTa2O7", "space_group": "I4/mmm", "property": "surface energy and work function", "of": {"face": "(1 0 1)", "terminations": ["Li, with O at 0.13 Å beneath it as cut", "O, with La at 0.38 Å beneath it as cut"]}, "method": {"name": "r²SCAN on a slab", "program": "dft", "known_error": "In our r²SCAN tests, work functions were 0.2 eV too low on average and up to 0.7 (37 faces of 16 crystals), and five elements' mean surface energies within 21% of measurement; compounds' are untested."}, "notes": ["The surface stress is rough: in our test on one face of a metal, it went from 0.8 to 1.9 N/m with the mesh and the thickness.", "The cut breaks 10.8 La–O (2.68 to 2.81 Å), 5.4 Li–O (2.07 Å) and 5.4 Ta–O (2.01 Å) bonds per nm², besides 2.7 Li–O (2.76 Å) contacts, for the two new faces together.", "The slab's two sides differ, so its energy and stress are their means, and any pair of numbers is in the order of the terminations.", "The slab is bare and stoichiometric. A learned potential (PET-OMat) chose its cut and starting positions, from which r²SCAN relaxed it, with its middle held. A reconstruction may have been missed, and no other thickness was tried.", "The values leave out spin–orbit coupling."], "structure": {"cell": {"a": 3.97, "c": 18.243}, "sites": [["Li", "4d", 0, 0.5, 0.25], ["La", "2a", 0, 0, 0], ["Ta", "4e", 0, 0, 0.3854], ["O", "2b", 0, 0, 0.5], ["O", "4e", 0, 0, 0.2824], ["O", "8g", 0, 0.5, 0.0985]], "relaxed_in": "r²SCAN", "starting_structure": "a calculated one from the Materials Project", "slab": {"atoms": 36, "thickness_A": 11.6, "surface_cell": {"a": 3.97, "b": 9.54, "gamma": 102.0}}}, "values": {"mean_surface_energy_J_per_m2": 1.1, "work_function_eV": [2.03, 1.46], "mean_tensile_surface_stress_averaged_over_directions_N_per_m": 0.5, "outer_atoms_move_out_from_slab_middle_A": [{"Li": -0.28}, {"O": -0.12}]}, "ground_state": {"method": "r²SCAN", "program": "dft", "energy_above_hull_meV_per_atom": 53, "magnetic_order": "none"}, "notes_on_the_results": {"notes": ["Another cut of this face gives 1.21 J/m².", "The remaining notes are on the crystal's structure and ground state.", "The ground state's Fermi level lies about 1.4 eV above a gap of about 3.1 eV, with 1 electron between them for every 12 atoms."]}, "run_times": {"this_property": ["The learned potential PET-OMat, first guess at the structure, which DFT may not use (12 atoms): 9 s on 4 vCPUs (Intel Xeon).", "The learned potential PET-OMat, screening and relaxations of candidate slabs, 3 runs (at most 112 atoms): from 2.0 min (1 face) to 10 min (13 faces) on 16 vCPUs, summing to 17 min.", "r²SCAN relaxation in a fixed cell (48 atoms, 40 k-points, cell with vacuum, 11 steps): 9 s on one H100 GPU.", "r²SCAN relaxation in a fixed cell (48 atoms, 49 k-points, cell with vacuum, 10 steps): 89 s on 16 vCPUs (AMD EPYC).", "r²SCAN single point, 4 runs: from 24 s (12 atoms, 1,428 k-points) to 82 s (48 atoms, 70 k-points, cell with vacuum) on 16 vCPUs (AMD EPYC), summing to 2.8 min.", "r²SCAN single point (12 atoms, 1,400 k-points): 58 s on 4 vCPUs (AMD EPYC 9R45).", "r²SCAN relaxation in a fixed cell, 3 runs (cell with vacuum): from 94 s (36 atoms, 40 k-points, 8 steps) to 5.3 min (96 atoms, 20 k-points, 12 steps) on 16 vCPUs (Intel Xeon), summing to 9.8 min.", "r²SCAN single point, 5 runs: from 55 s (24 atoms, 840 k-points) to 1.9 min (72 atoms, 42 k-points, cell with vacuum) on 16 vCPUs (Intel Xeon), summing to 6.8 min.", "Together these used 10 vCPU-hours and 9 s of an H100.", "These runs were for 5 cuts of its faces together."]}}